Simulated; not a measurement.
{"formula": "Ba4Ir", "space_group": "Cmmm", "property": "Bader charges", "method": {"name": "r²SCAN+rVV10, with Bader's analysis of the density", "program": "our DFT code", "known_error": "In our tests on over 100 crystals, our DFT code's and VASP's mean charges of an element differed by 0.01 e in the median, and by about 0.3 e at most, in perchlorates, where our DFT code's match a calculation with all the electrons."}, "notes": ["Sites are numbered by element in the order of the structure's list, and are given only where an element's atoms differ by 0.05 e or more.", "A Bader charge is not an oxidation state: in a salt it's usually smaller, and in an alloy it also counts how the atoms share the space.", "Our own script averages the atoms' charges, and gives any maximum of the density on a bond between two like atoms of a non-metal or metalloid to those atoms.", "Electrons between the atoms, as in an electride, count as an atom's unless the density has a maximum there.", "The values leave out spin–orbit coupling."], "values": {"mean_charges_e": {"Ba": 0.53, "Ir": -2.11}, "charges_of_unlike_sites_e": {"Ba1": 0.64, "Ba2": 0.42}, "mean_basin_volumes_Å3": {"Ba": 52.8, "Ir": 45.3}}, "structure": {"cell": {"a": 10.147, "b": 10.88, "c": 4.65}, "sites": [["Ba", "4g", 0.3015, 0, 0], ["Ba", "4j", 0, 0.2296, 0.5], ["Ir", "2c", 0.5, 0, 0.5]], "relaxed_in": "r²SCAN+rVV10", "starting_structure": "a calculated one from the Open Quantum Materials Database"}, "ground_state": {"method": "r²SCAN+rVV10", "program": "our DFT code", "energy_above_hull_meV_per_atom": 8, "magnetic_order": "none"}, "notes_on_the_results": {"notes": ["The remaining notes are on the crystal's structure and ground state.", "The crystal's relaxation began in space group P2/m with 5 atoms in the primitive cell, and ended within 0.03 Å of the higher symmetry of space group Cmmm."]}, "run_times": {"this_property": ["Our DFT code, r²SCAN+rVV10 single point with Bader charges (5 atoms, 336 k-points): 16 s on 16 vCPUs (AMD EPYC)."]}}